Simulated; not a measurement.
{"formula": "La2NbIr4Ge3", "space_group": "P-4m2", "property": "plasma frequency and Fermi velocity", "method": {"name": "r²SCAN", "program": "The DFT code and BoltzTraP2 26.3.1", "known_error": "In our tests on 28 metals, its plasma frequencies missed the measured ones by 13% in the median and were mostly too high, most of all in the magnets Fe and FeSn, at 1.7 and 2.6 times the measured."}, "notes": ["BoltzTraP2 interpolated the bands from 115 irreducible k-points. The sums over the Fermi surface are at 300 K, without spin–orbit coupling. The plasma frequency is Drude's, unscreened. All electrons are taken to have one mean free path λ, which isn't calculated. Correlations that make electrons heavier are left out."], "structure": {"cell": {"a": 4.238, "c": 10.61}, "sites": [["La", "2g", 0, 0.5, 0.2566], ["Nb", "1a", 0, 0, 0], ["Ir", "1c", 0.5, 0.5, 0.5], ["Ir", "1d", 0, 0, 0.5], ["Ir", "2g", 0, 0.5, 0.8623], ["Ge", "1b", 0.5, 0.5, 0], ["Ge", "2g", 0, 0.5, 0.626]], "relaxed_in": "r²SCAN", "starting_structure": "a calculated one from the Alexandria database"}, "values": {"plasma_frequency_eV": 2.19, "rms_fermi_velocity_1e5_m_per_s": 2.04, "resistivity_times_mean_free_path_1e-16_ohm_m2": 28.0, "lowest_plasma_frequency_eV": 1.18, "highest_plasma_frequency_eV": 2.55, "resistivity_times_mean_free_path_along_best_axis_1e-16_ohm_m2": 22.2, "resistivity_times_mean_free_path_along_worst_axis_1e-16_ohm_m2": 58.8}, "ground_state": {"method": "r²SCAN", "program": "dft", "energy_above_hull_meV_per_atom": 15, "magnetic_order": "none"}, "notes_on_the_results": {"notes": ["The plasma frequency is 2.55 eV in the ab plane and 1.18 along c, with a root mean square of 2.19. On their own k-mesh, these sums have 0.84 states per eV and atom at the Fermi level.", "The resistivity times λ is 22.2 × 10⁻¹⁶ Ω m² in the ab plane and 58.8 along c, with a harmonic mean of 28.0."]}, "run_times": {"this_property": ["r²SCAN single point with band energies (10 atoms, 256 k-points, bands at 50 k-points): 29 s on 4 vCPUs (AMD EPYC).", "r²SCAN single point with band energies, 2 runs (10 atoms, 256 k-points): 16 s (bands at 115 k-points) and 31 s (bands at 320 k-points) on 16 vCPUs (AMD EPYC).", "BoltzTraP2, band interpolation and Boltzmann transport, 2 runs (10 atoms, 6 bands): 3 s (50 irreducible k-points) and 3 s (115 irreducible k-points) on 4 vCPUs (Intel Xeon).", "Together these used 15 vCPU-minutes."]}}